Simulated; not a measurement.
{"material": "amorphous Si₄₂N₃₁H₂₇ at 2.262 g/cm³", "family": "covalent amorphous films", "design": {"base": "Si", "second": "H", "second_percent": 27, "third": "N", "third_percent": 31, "fourth": null, "fourth_percent": 0, "packing": 89}, "nominal_atomic_percent": {"H": 27.0, "N": 31.0, "Si": 42.0}, "method": "One cell of this glass, which learned potentials quenched from the melt and DFT then relaxed. One cell's values scatter about the glass's. Springs hindered gas molecules from forming while it was hot, and where there is Si they also hinder any O from bonding to C or H. The density is an input. So fast a quench leaves far more dangling bonds than a real film has, and the composition may really crystallise or unmix. VASP then calculated the cells in r²SCAN+rVV10 at one k-point, without spin. A cell counts as relaxed if no force is over 0.15 eV/Å. A learned potential proposes how the ions follow a strain or a field, and directions in which it slides are pinned. That can leave one cell's modulus a fifth too high. The moduli are Voigt's averages, an upper bound. Neighbours are counted within 0.4 Å of the sum of their covalent radii but not across four-membered rings, and their means are over the atoms other than hydrogen. The mean bond length averages each kind of bond's median, and leaves out bonds to hydrogen. The formation energy is from the elements' crystals and molecules, whose runs had their own cutoff and k-meshes, with no correction. The electrons' responses are plain r²SCAN's. The spectrum is of independent electrons on a finer mesh, with the empty bands raised by HSE06's shift. The index is at 633 nm, from ε∞ in a finite field, with that spectrum's dispersion. A defect's absorption can pull a cell's index below √ε∞.", "check_against_measurements": {"summary": "Against measurements on deposited films, at their measured densities, this method's mean error, and its root-mean-square error in a change, were: Young's modulus 15% high and 31% (9 cases, and 4 with no value); index 31% high and 76% (10 cases, and 7 with no value); dielectric constant κ 4% low and 23% (13 cases, and 1 with no value). Over amorphous materials of all sorts, they were 1% high and 2% for 50 bond lengths, and 1% high and 13% for 53 coordination numbers. The index did no better than predicting no change. No formation energy or thermal conductivity was compared.", "properties": {"Young's modulus": {"bar": "missed, with an error in a change of 31%, against a bar of 22% and 143% for predicting no change", "least_change_taken_as_resolved": "37%"}, "dielectric constant κ": {"bar": "missed, with an error in a change of 23%, against a bar of 15% and 40% for predicting no change", "least_change_taken_as_resolved": "27%"}, "mean bond length": {"bar": "missed, with an error in a change of 2.7% among films, against a bar of 2% and 22% for predicting no change", "least_change_taken_as_resolved": "4%"}, "mean coordination number": {"bar": "missed, with an error in a change of 13% (15% among films), against a bar of 10% and 69% for predicting no change", "least_change_taken_as_resolved": "17%"}}, "failed": {"refractive index": "an error in a change of 76%, against a bar of 3.5% and 18% for predicting no change"}}, "atoms_in_the_cell": {"H": 33, "N": 39, "Si": 52}, "density_g_per_cm3": 2.262, "youngs_modulus_gpa": 112.219, "mean_coordination": 3.582, "mean_bond_length_angstrom": 1.876, "formation_energy_ev_per_atom": -0.529, "pressure_gpa": -1.286, "static_dielectric_constant": 8.722, "refractive_index": 2.355, "bulk_modulus_gpa": 67.768, "shear_modulus_gpa": 45.841, "electronic_dielectric_constant": 5.212, "hse06_gap_between_levels_at_gamma_ev": 1.343, "failures": [], "structure_from_the_learned_potential": {"cubic_cell_side_angstrom": 11.441, "positions_angstrom": {"H": [[2.357, 3.115, 7.192], [8.004, 2.138, 2.527], [3.137, 9.718, 0.277], [6.449, 8.35, 2.687], [11.196, 2.936, 6.562], [3.122, 2.829, 0.606], [0.688, 2.369, 3.306], [3.544, 5.889, 6.879], [4.716, 7.463, 1.727], [8.659, 0.964, 8.478], [1.813, 8.437, 10.478], [0.346, 7.519, 0.528], [5.452, 8.881, 0.494], [10.509, 4.539, 5.26], [10.88, 4.25, 10.294], [2.654, 7.401, 8.527], [11.331, 9.416, 4.075], [11.368, 1.467, 10.359], [10.994, 0.737, 5.087], [8.77, 4.291, 6.216], [10.206, 1.687, 2.751], [0.683, 3.172, 8.724], [7.386, 10.366, 3.854], [1.594, 1.832, 5.475], [5.254, 7.943, 10.024], [1.332, 3.417, 10.618], [7.89, 7.797, 5.914], [8.269, 7.32, 1.348], [0.64, 6.543, 9.584], [9.379, 5.718, 9.857], [1.411, 4.198, 1.959], [10.729, 2.784, 0.726], [1.433, 5.888, 7.391]], "N": [[3.783, 0.817, 7.175], [5.212, 10.547, 5.265], [8.736, 2.787, 10.366], [5.101, 4.871, 5.1], [9.627, 0.168, 0.515], [6.877, 0.91, 0.379], [6.508, 3.689, 0.385], [6.43, 9.272, 7.51], [3.444, 2.314, 9.498], [0.713, 9.396, 7.566], [9.177, 4.819, 0.837], [5.08, 11.131, 9.203], [6.147, 2.216, 9.616], [1.999, 7.866, 5.623], [7.202, 4.929, 2.428], [0.461, 0.715, 7.587], [1.081, 11.229, 0.502], [6.717, 0.512, 7.065], [5.537, 10.747, 2.284], [9.333, 8.962, 7.793], [4.608, 4.793, 2.242], [9.098, 8.244, 10.428], [3.182, 6.368, 3.5], [4.795, 7.718, 5.508], [2.281, 10.94, 9.43], [1.653, 10.669, 5.395], [3.354, 9.292, 3.649], [5.218, 2.165, 2.331], [10.817, 10.517, 9.704], [4.911, 3.339, 7.406], [3.405, 0.417, 3.511], [4.112, 0.628, 0.087], [3.038, 3.365, 3.899], [5.155, 1.962, 5.06], [7.828, 9.752, 0.966], [7.684, 6.837, 8.32], [3.578, 9.532, 7.277], [7.049, 6.262, 10.957], [7.929, 10.658, 9.655]], "Si": [[3.862, 6.272, 1.82], [4.566, 10.544, 3.671], [11.255, 2.315, 7.906], [7.484, 5.09, 0.679], [9.037, 2.378, 8.668], [5.215, 0.612, 6.139], [1.977, 7.14, 9.807], [9.957, 0.122, 2.272], [8.969, 8.454, 0.719], [3.963, 4.84, 3.817], [2.795, 3.402, 10.737], [5.426, 6.471, 10.213], [11.082, 0.172, 11.023], [7.96, 3.087, 6.518], [0.153, 5.305, 4.584], [4.885, 6.15, 6.301], [5.63, 3.413, 5.848], [6.278, 5.8, 8.17], [4.081, 1.977, 3.671], [10.266, 6.789, 3.348], [0.585, 10.446, 2.044], [10.061, 8.876, 4.648], [0.695, 10.757, 8.614], [2.038, 9.354, 6.467], [5.375, 0.738, 1.312], [6.29, 9.34, 1.608], [3.309, 7.778, 4.487], [4.741, 1.234, 10.006], [9.958, 3.673, 11.279], [3.623, 10.91, 8.298], [9.011, 2.54, 3.586], [6.607, 10.788, 8.44], [2.667, 11.008, 11.189], [9.352, 9.609, 9.386], [8.285, 0.788, 6.214], [8.366, 6.775, 9.9], [7.157, 2.403, 10.967], [7.813, 8.223, 7.323], [5.064, 9.198, 6.385], [3.345, 5.714, 11.023], [2.175, 10.623, 3.761], [8.007, 11.124, 11.397], [10.777, 8.513, 6.869], [11.106, 8.229, 1.649], [0.846, 6.69, 6.285], [3.501, 2.427, 7.78], [0.816, 0.651, 5.881], [8.946, 4.803, 2.62], [6.314, 3.411, 8.382], [8.73, 10.844, 4.217], [5.898, 3.743, 1.973], [1.397, 3.663, 3.354]]}}, "structure_relaxed_by_dft": {"cubic_cell_side_angstrom": 11.441, "positions_angstrom": {"H": [[2.267, 3.008, 7.115], [7.924, 2.121, 2.874], [3.162, 9.726, 0.305], [6.403, 8.341, 2.675], [11.178, 2.881, 6.518], [3.079, 2.804, 0.554], [0.737, 2.374, 3.196], [3.521, 5.867, 6.784], [4.548, 7.518, 1.658], [8.484, 1.038, 8.607], [1.89, 8.45, 10.532], [0.406, 7.521, 0.55], [5.396, 8.899, 0.509], [10.563, 4.503, 5.287], [10.886, 4.312, 10.349], [2.71, 7.417, 8.531], [11.392, 9.356, 4.091], [11.367, 1.47, 10.362], [10.907, 0.542, 5.117], [8.529, 4.68, 6.515], [10.138, 1.613, 2.788], [0.655, 3.12, 8.705], [7.415, 10.135, 3.749], [1.485, 1.776, 5.382], [5.122, 8.069, 10.273], [1.307, 3.421, 10.528], [7.916, 7.743, 5.909], [8.293, 7.336, 1.404], [0.634, 6.639, 9.57], [9.329, 5.682, 9.872], [1.523, 4.262, 1.954], [10.726, 2.793, 0.768], [1.443, 5.851, 7.409]], "N": [[3.838, 0.801, 7.132], [5.25, 10.536, 5.242], [8.758, 2.837, 10.356], [5.18, 4.872, 5.075], [9.629, 0.132, 0.507], [6.881, 0.921, 0.319], [6.52, 3.701, 0.369], [6.466, 9.276, 7.477], [3.434, 2.292, 9.436], [0.742, 9.371, 7.556], [9.159, 4.82, 0.894], [5.133, 11.155, 9.159], [6.134, 2.295, 9.577], [2.029, 7.843, 5.623], [7.153, 4.94, 2.436], [0.522, 0.687, 7.575], [1.088, 11.21, 0.488], [6.803, 0.516, 7.01], [5.555, 10.771, 2.261], [9.368, 8.895, 7.795], [4.574, 4.784, 2.209], [9.116, 8.221, 10.441], [3.202, 6.356, 3.512], [4.822, 7.715, 5.489], [2.32, 10.924, 9.414], [1.677, 10.638, 5.379], [3.377, 9.291, 3.641], [5.213, 2.168, 2.302], [10.846, 10.496, 9.694], [4.83, 3.36, 7.335], [3.417, 0.408, 3.507], [4.137, 0.629, 0.04], [3.073, 3.356, 3.925], [5.225, 1.947, 5.018], [7.803, 9.735, 0.918], [7.619, 6.842, 8.352], [3.616, 9.525, 7.259], [7.015, 6.313, 10.989], [7.961, 10.628, 9.627]], "Si": [[3.805, 6.253, 1.801], [4.597, 10.546, 3.659], [11.236, 2.262, 7.869], [7.467, 5.109, 0.688], [9.05, 2.37, 8.66], [5.286, 0.607, 6.107], [2.0, 7.173, 9.805], [9.931, 0.074, 2.282], [8.975, 8.46, 0.725], [4.004, 4.833, 3.82], [2.772, 3.367, 10.667], [5.361, 6.601, 10.314], [11.085, 0.164, 11.012], [7.911, 3.336, 6.736], [0.195, 5.267, 4.583], [4.89, 6.145, 6.278], [5.679, 3.392, 5.836], [6.125, 5.916, 8.279], [4.107, 1.965, 3.668], [10.282, 6.761, 3.357], [0.587, 10.449, 2.036], [10.102, 8.837, 4.64], [0.729, 10.736, 8.602], [2.073, 9.338, 6.458], [5.386, 0.751, 1.277], [6.277, 9.345, 1.593], [3.334, 7.776, 4.48], [4.768, 1.258, 9.958], [9.959, 3.698, 11.317], [3.666, 10.911, 8.271], [9.044, 2.561, 3.807], [6.66, 10.803, 8.391], [2.687, 11.003, 11.172], [9.385, 9.578, 9.379], [8.439, 0.846, 6.21], [8.341, 6.77, 9.912], [7.168, 2.434, 10.922], [7.824, 8.194, 7.319], [5.099, 9.192, 6.359], [3.306, 5.673, 11.02], [2.193, 10.612, 3.745], [8.009, 11.117, 11.363], [10.812, 8.482, 6.863], [11.125, 8.222, 1.652], [0.897, 6.652, 6.279], [3.466, 2.402, 7.704], [0.767, 0.58, 5.855], [8.883, 4.821, 2.681], [6.175, 3.574, 8.391], [8.701, 10.711, 4.18], [5.874, 3.75, 1.942], [1.449, 3.669, 3.328]]}}, "run_times": ["melt and quenches on learned NEPs in LAMMPS, and an anneal on PET-MAD-S 1.6, 6 runs (121 to 124 atoms): 5,898 to 7,524 s each on 4 vCPUs (AMD EPYC).", "r²SCAN+rVV10 relaxation in VASP, 6 runs (121 to 124 atoms): 690 to 1,413 s each on 16 vCPUs (AMD EPYC).", "r²SCAN response to a field in VASP, 4 runs (121 to 124 atoms): 1,044 to 2,137 s each on 16 vCPUs (AMD EPYC).", "r²SCAN+rVV10 force constants in VASP, 4 runs (121 to 124 atoms): 613 to 858 s each on 16 vCPUs (AMD EPYC).", "r²SCAN+rVV10 elastic constants in VASP, 6 runs (121 to 124 atoms): 818 to 1,350 s each on 16 vCPUs (AMD EPYC).", "HSE06 levels in VASP, 4 runs (121 to 124 atoms): 122 to 130 s each on 16 vCPUs (AMD EPYC).", "r²SCAN optical spectrum in VASP, 4 runs (121 to 124 atoms): 378 to 718 s each on 16 vCPUs (AMD EPYC)."]}